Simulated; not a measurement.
{"formula": "SrRuO3", "space_group": "R-3c", "property": "dilute substitutional solute", "of": {"solute": "Si"}, "method": {"name": "r²SCAN supercell, relaxed in a fixed cell and corrected for its strain", "program": "dft", "known_error": "In pure non-magnetic metals, plain r²SCAN missed 22 measured heats of solution by 0.13 eV on average and up to 0.5, 32 changes of volume by 0.6 Å³ and up to 3.8, with transition metals' the worst, and 18 bindings with a vacancy by 0.07 eV and up to 0.2, and all three heats at saturation were 0.3 to 0.7 eV too high; no compound was checked; no magnet was checked in this functional."}, "notes": ["One atom of Si took the place of one of Ru or Sr or O in a ferromagnetic supercell of 60 atoms that repeats every 9.5 Å, and the atoms were relaxed in the fixed cell. Each of three unlike sites was calculated.", "The remaining notes are on the crystal's structure and ground state.", "Without a U, r²SCAN can turn an insulating oxide or halide with moments into a metal.", "r²SCAN can give a metal moments that are too large, or that the real one lacks, and can choose the wrong order."], "caution": "Some of these results are doubtful; see the notes after them.", "structure": {"cell": {"a": 5.598, "c": 13.414}, "sites": [["Sr", "6a", 0, 0, 0.25], ["Ru", "6b", 0, 0, 0], ["O", "18e", 0.447, 0, 0.25]], "relaxed_in": "r²SCAN", "starting_structure": "a calculated one from the Open Quantum Materials Database"}, "values": {"replaces": "Ru", "heat_of_solution_from_its_element_eV": -5.56, "chemical_potential_of_the_replaced_atom_for_that_heat_from_its_element_eV": -1.2, "heat_of_solution_at_saturation_eV": 1.81, "change_of_volume_Å3_per_solute_atom": -11.1}, "ground_state": {"method": "r²SCAN", "program": "dft", "energy_above_hull_meV_per_atom": 0, "magnetic_order": "ferromagnetic"}, "notes_on_the_results": {"notes": ["Its heat of solution on Ru is −5.56 eV, counted from Si (space group Fd-3m), so dissolving it gives off heat. That is for the growth of the host that favours the solute most, with a chemical potential, counted from the element at 0 K, of −1.20 eV for Ru, in equilibrium with solid Sr₅Ru₄O₁₅ (structure by analogy). The heat would be −0.44 eV on Sr and 4.25 eV on O, in the growth that favours each. So those differences needn't be site preferences. The Si prefers the site of Ru to that of Sr by 5.12 eV where the host is grown poorest in Ru or Sr, and the site of Ru to that of Sr by 5.03 eV where it is poorest in O. At saturation the heat on Ru is 1.81 eV, with chemical potentials, counted from the elements at 0 K, of −7.54 eV for Si and −1.38 eV for Ru, in equilibrium with solid RuO₂ from the Materials Project and solid Sr₂SiO₄ from the Materials Project. The higher the heat at saturation, the less dissolves.", "With the Si on Ru, relaxing moves the nearest atoms: 6 O by 0.15 Å inwards. The Si stays on the site, and as nearest neighbours has 6 O at 1.84 Å. By the cell's stress and the host's bulk modulus, each atom of Si would shrink the crystal by 11.1 Å³, or 91% of a mean atom's volume. For the fixed cell's strain, 0.07 eV has been taken off its energy there. For a large misfit, larger cells changed the heats by up to 0.2 eV in our three tests, and may change them by more. The Si has next to no moment. It changes the crystal's net moment by −2.00 μB.", "On Sr the Si would change the volume by +2.1 Å³, ends 0.99 Å off the site, has a moment of 0.11 μB against the host's, and has 3 O at 1.70 Å. On O it would change the volume by +16.2 Å³, has next to no moment, and has 2 Ru at 2.06 Å.", "No site between the atoms was calculated. Each cell was relaxed again after the Si had been pushed 0.3 Å off its place, so that no symmetry could hold it. That lowered the cell's energy by 1.32 eV for the lone Si on Sr, and the results above are for that form. A lower form may still have been missed. Zero-point motion and the entropy of vibrations are left out.", "The remaining notes are on the crystal's structure and ground state.", "The Ru ions lie on a symmetry axis and, by a rough count from the net moment, may have their d level partly filled, and no run started from a Jahn–Teller distortion that alternates from ion to ion. So r²SCAN could have missed a gap that needs such a distortion, or an order of the orbitals or charges.", "The ground state leaves out spin–orbit coupling, which is strong on Ru, and can change or remove the moments, and with them the order and any gap."]}, "run_times": {"this_property": ["Choice of a supercell: 2 s on 16 vCPUs (AMD EPYC).", "r²SCAN single point, 8 runs (spin-polarised): from 17 s (10 atoms, 1,296 k-points) to 14 min (60 atoms, 6×6×6 k-mesh) on 16 vCPUs, summing to 35 min.", "r²SCAN relaxation in a fixed cell, 10 runs (60 atoms, 3×3×3 k-mesh, spin-polarised): from 47 s (6 steps) to 4.3 min (13 steps) on 16 vCPUs, summing to 22 min.", "Together these used 15 vCPU-hours.", "Its runs, timed or not, include those on the perfect crystal, but not any shared ones behind its elements' energies and its competing phases."]}}